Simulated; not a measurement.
{"formula": "FrBrCl3", "space_group": "P1", "property": "electric field gradients and quadrupole couplings", "method": {"name": "r²SCAN+rVV10", "program": "dft", "known_error": "In our tests on 74 crystals, 83 quadrupole couplings of various elements lay typically 10% from the measured ones, and within 25% four times in five, though small ones can be far off."}, "notes": ["The gradients are for atoms at rest. Vzz is the tensor's principal value of largest size. A coupling is the size of eQVzz/h, for the isotope's tabulated quadrupole moment Q (Stone, IAEA, INDC(NDS)-0833, 2021). A site's number counts its element's sites in the structure's order.", "We haven't compared a gradient at Fr1 and Fr2 with measurement, so the known error doesn't cover it.", "The values leave out spin–orbit coupling.", "The remaining notes are on the crystal's structure and ground state.", "Nearly all the compounds of Fr from which the hull is built are copies of like elements' compounds, so a missing competing phase is likelier than usual.", "The gap of a halide in r²SCAN+rVV10 is typically 25 to 35% too narrow, by our tests."], "values": {"sites": {"Fr1": {"Vzz_1e21_V_per_m2": -11.0, "asymmetry": 0.76}, "Fr2": {"Vzz_1e21_V_per_m2": -12.0, "asymmetry": 0.73}, "Br1": {"Vzz_1e21_V_per_m2": 110, "asymmetry": 0.13, "isotope": "79Br", "quadrupole_coupling_size_MHz": 820, "highest_NQR_line_MHz": 411}, "Br2": {"Vzz_1e21_V_per_m2": 118, "asymmetry": 0.01, "isotope": "79Br", "quadrupole_coupling_size_MHz": 881, "highest_NQR_line_MHz": 441}, "Cl1": {"Vzz_1e21_V_per_m2": 29.3, "asymmetry": 0.06, "Vzz_axis": "towards a neighbouring Br", "isotope": "35Cl", "quadrupole_coupling_size_MHz": 57.9, "highest_NQR_line_MHz": 28.9}, "Cl2": {"Vzz_1e21_V_per_m2": 24.4, "asymmetry": 0.03, "Vzz_axis": "towards a neighbouring Br", "isotope": "35Cl", "quadrupole_coupling_size_MHz": 48.1, "highest_NQR_line_MHz": 24.1}, "Cl3": {"Vzz_1e21_V_per_m2": 51.7, "asymmetry": 0.04, "Vzz_axis": "towards a neighbouring Cl", "isotope": "35Cl", "quadrupole_coupling_size_MHz": 102, "highest_NQR_line_MHz": 51.1}, "Cl4": {"Vzz_1e21_V_per_m2": 50.1, "asymmetry": 0.02, "Vzz_axis": "towards a neighbouring Cl", "isotope": "35Cl", "quadrupole_coupling_size_MHz": 99.0, "highest_NQR_line_MHz": 49.5}, "Cl5": {"Vzz_1e21_V_per_m2": 19.3, "asymmetry": 0.29, "Vzz_axis": "towards a neighbouring Br", "isotope": "35Cl", "quadrupole_coupling_size_MHz": 38.2, "highest_NQR_line_MHz": 19.4}, "Cl6": {"Vzz_1e21_V_per_m2": 26.5, "asymmetry": 0.04, "Vzz_axis": "towards a neighbouring Br", "isotope": "35Cl", "quadrupole_coupling_size_MHz": 52.4, "highest_NQR_line_MHz": 26.2}}}, "structure": {"cell": {"a": 5.451, "b": 7.295, "c": 9.28, "alpha": 83.1, "beta": 91.35, "gamma": 75.03}, "sites": [["Fr", "1a", 0, 0, 0], ["Fr", "1a", 0.4852, 0.5966, 0.518], ["Br", "1a", 0.2244, 0.2987, 0.2644], ["Br", "1a", 0.4963, 0.0795, 0.6776], ["Cl", "1a", 0.1101, 0.3118, 0.6926], ["Cl", "1a", 0.5027, 0.9864, 0.247], ["Cl", "1a", 0.4959, 0.4764, 0.0458], ["Cl", "1a", 0.6869, 0.6148, 0.8961], ["Cl", "1a", 0.9013, 0.8327, 0.6717], ["Cl", "1a", 0.9652, 0.6147, 0.2754]], "relaxed_in": "r²SCAN+rVV10", "starting_structure": "a guess, made by putting other elements into another crystal's structure, with its cell estimated from like compounds, by learned potentials and a fit to DFT's volumes"}, "ground_state": {"method": "r²SCAN+rVV10", "program": "dft", "energy_above_hull_meV_per_atom": 28, "magnetic_order": "none"}, "notes_on_the_results": {"notes": ["By Löwdin's projections, Cl1's p orbital along the axis of Vzz holds 1.44 electrons, and the two across it 1.97 each on average; Cl3's p orbital along the axis of Vzz holds 1.12 electrons, and the two across it 1.98 each on average; Cl4's p orbital along the axis of Vzz holds 1.13 electrons, and the two across it 1.98 each on average. These counts move charge from anions to cations, so they compare only between sites with like neighbours, and to about 0.03 electron. In our tests such counts followed large changes of a gradient, but not always those of about 10%."]}, "run_times": {"this_property": ["r²SCAN+rVV10 single point with electric field gradients (10 atoms, 120 k-points): 35 s on 16 vCPUs (Intel Xeon).", "r²SCAN+rVV10 single point (10 atoms, 120 k-points): 49 s on 16 vCPUs (Intel Xeon).", "Together these used 22 vCPU-minutes."]}}